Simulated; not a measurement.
{"fragment": "CH3C(CH)NH2", "formula": "C3H6N", "face": "θ-CuAl₂(101)", "about": "Part of a network of reactions for the thermal atomic layer deposition of CuAl2 on itself. The slab was cut from the crystal at rev-vdW-DF2's lattice (a = 6.044, c = 4.870 Å), and is 6.3 Å thick, with its lowest 42% of atoms held and Al and Cu outermost. In rev-vdW-DF2 its surface energy is 20% above that of the lowest face that was tried, (001), at chemical potentials midway between those of the film's equilibria with its two neighbouring solids. In rev-vdW-DF2's tests of this slab with Cl, CO and an adatom, a finer k-mesh than the energies' moved an energy of adsorption by up to 0.03 eV (2.5%), a wider cell (where the site was the same) by 0.01 eV (1.1%), and more held layers by 0.11 eV (10.4%), where the percentages are of those energies' mean size. By rev-vdW-DF2's static energies this ending would take up more Al even at the film's Al-poor limit, so a lone fragment here binds to a face that would probably be partly covered. The film is taken to be this form of the crystal, though it may grow in another, or be amorphous.", "method": "Plane-wave PAW DFT. rev-vdW-DF2 made the structures and vibrations, from starts that learned potentials proposed, and r²SCAN+rVV10, optB88-vdW and RPBE are single points on those structures. optB88-vdW is close kin to rev-vdW-DF2, so their agreement shows little, and RPBE has no dispersion, so it binds large fragments too weakly. A star marks what is adsorbed. Each fragment is alone in its cell on a clean face, where a film that grows is crowded and rough. Energies are electronic, with no zero-point energy unless they say so. The slab is Al48Cu24, with its lowest 30 atoms held, in a cell of 1.41 nm² by 25 Å, with a dipole correction. Its k-mesh is 2×2 shifted for structures and 3×3 shifted for energies, which are extrapolated from a Gaussian smearing of 0.2 eV. Each energy had a search for lower electronic states. rev-vdW-DF2's also tested for a magnet, and the other methods have spin only where it found one. Free molecules and solids were relaxed in rev-vdW-DF2 too, in cells and meshes of their own, and each method has one cutoff for them and the slab. Atoms count as bonded within 1.22 times the sum of their covalent radii plus 0.1 Å, and hollows of different stacking aren't told apart. Wavenumbers are with the slab held still, so by the reduced mass the stretch of a bond to one of its atoms is too low, by up to about half where that atom is much the lighter.", "search": "The learned potential PET-MAD relaxed 112 starts, which were made by docking it at random sites. It then tried 64 changes to the lowest. Another learned potential relaxed 144 more starts. DFT relaxed 5 of the proposed structures.", "known_errors": ["Against 9 binding energies of H, O and small molecules on Ru, Rh and Ir, derived from measurements, the mean absolute error was 0.33 eV (29% of the mean size) in rev-vdW-DF2, 0.49 (43%) in r²SCAN+rVV10, 0.33 (29%) in optB88-vdW and 0.29 (25%) in RPBE. In rev-vdW-DF2, all of them were too strong. RPBE's error is mostly that of NH₃ and two alkanes, which it binds too weakly or not at all. In rev-vdW-DF2, 7 differences between them of over 0.2 eV (0.61 on average) were 25% off, and 100% had the right sign. So rev-vdW-DF2 missed our pass mark (0.2 eV and 25%, with differences under 50% off and 85% right in sign). Trends between faces are barely tested. No measured case had a halogen, a precursor or a large ligand, or was on Mo or a compound.", "A random 75 early fragments were searched again, about three times as hard and from another seed. In rev-vdW-DF2 that found a state over 0.1 eV lower (3% of a mean formation energy) in 6 of them, by at most 0.8 eV. The larger ones among them had had about 50 to 65 starts on PET-MAD, where later ones have 112."], "formation_energy_eV": {"reaction": "3 CH4(g) + NH3(g) → CH3C(CH)NH2* + 4.5 H2(g)", "rev-vdW-DF2": 2.49, "r²SCAN+rVV10": 2.68, "optB88-vdW": 2.43, "RPBE": 3.73, "range": "1.30 eV, 46% of their mean size (0.25 eV without RPBE)", "signs": "agree"}, "in_rev-vdW-DF2": {"bonded": "C to 1 Al and 1 Cu; N to 1 Al", "bonds_to_the_slab_Å": {"C1–Al(s)": [1.99], "C1–Cu(s)": [2.25], "N8–Al(s)": [2.17]}, "own_bonds_Å": {"C1–C3": 1.36, "C3–C4": 1.5, "C3–N8": 1.45}, "bader_charge_e": -0.79, "bader_charges_e": {"C1": -0.7, "C3": 0.23, "C4": 0.02, "N8": -1.21}, "work_function_eV": {"clean": 4.6, "with_it": 3.88}, "d_band_centre_of_the_bonded_atoms_when_clean_eV": -3.3, "largest_move_of_a_slab_atom_Å": 0.2, "wavenumbers_cm-1": "59 100 130 181 208 245 285 430 481 544 608 817 838 942 985 1019 1063 1143 1250 1354 1418 1422 1535 1572 2912 2958 3008 3043 3256 3383", "poses_and_their_eV_above_it_on_the_structures_mesh": [["C to 1 Al and 1 Cu; N to 1 Al", 0.0], ["C to 1 Al and 1 Cu", 0.01], ["C to 1 Al and 1 Cu", 0.05], ["C to 1 Al and 1 Cu; N to 1 Al", 0.32]], "structure_Å": "C1 0.00 0.00 1.47; H2 -0.75 -0.63 1.96; C3 1.22 -0.04 2.07; C4 1.61 -0.90 3.23; H5 0.81 -1.60 3.49; H6 1.84 -0.28 4.11; H7 2.52 -1.48 2.99; N8 2.28 0.82 1.57; H9 3.15 0.73 2.12; H10 2.02 1.82 1.59; Cu(s) 0.78 -1.17 -0.29; Al(s) -0.63 1.10 -0.07; Al(s) 2.83 0.57 -0.51"}, "run_times": ["a search for a fragment's poses with the learned potential PET-MAD (82 atoms): 467 s on 16 vCPUs (Intel Xeon).", "relaxations with a learned potential, and not DFT (82 atoms): 28 s on one shared H100.", "rev-vdW-DF2 relaxation of a slab, 6 runs (72 to 82 atoms): 53 to 298 s each on 16 vCPUs (AMD EPYC, Intel Xeon).", "rev-vdW-DF2 single point on a slab, with a search for lower electronic states, 4 runs (72 to 82 atoms): 18 to 483 s each on 16 vCPUs (AMD EPYC, Intel Xeon).", "r²SCAN+rVV10 single point on a slab, with a search for lower electronic states, 2 runs (72 to 82 atoms): 195 to 322 s each on 16 vCPUs (Intel Xeon).", "optB88-vdW single point on a slab, with a search for lower electronic states, 2 runs (72 to 82 atoms): 32 to 42 s each on 16 vCPUs (AMD EPYC, Intel Xeon).", "RPBE single point on a slab, with a search for lower electronic states, 2 runs (72 to 82 atoms): 27 to 49 s each on 16 vCPUs (AMD EPYC, Intel Xeon).", "rev-vdW-DF2 force constants of an adsorbate by finite differences in the DFT code, 2 runs (82 atoms): 419 to 1,159 s each on 16 vCPUs (AMD EPYC, Intel Xeon)."]}